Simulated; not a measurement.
{"material": "amorphous Si₀.₉La₀.₁O₁.₆₇N₀.₁₉ on 4H-SiC", "family": "amorphous insulators on GaN and silicon carbide", "design": {"channel": "4H-SiC", "host": "Si", "guest": "La", "share": 0.1, "nitrogen": 0.1}, "what": "one periodic stack of amorphous Si₀.₉La₀.₁O₁.₆₇N₀.₁₉ and 4H-SiC(0001), with two interfaces", "formula": "La4C120H24N8O74Si154", "method": "Quenched from the melt with the learned potential PET-MAD, and partly relaxed in r²SCAN with the channel's inner planes held. The barriers use this stack's line-up, HSE06 edges for the channel, and dielectric-dependent PBE0 edges for the vibrating glass. The channel is two mirrored halves, whose backs are capped with hydrogen and face each other across a gap.", "check_against_measurements": {"summary": "Barriers for holes were compared with 18 photoemission values from three groups, mostly of simple oxides on GaN. A change of insulator within one group's values was 0.63 eV off, against 1.03 eV for predicting no change, but among the metal oxides alone it was hardly better than predicting no change. Barriers for electrons failed the same check (1.6 eV off, no better than no change), and oxynitrides, the interface's own dipole and the other properties are unchecked.", "properties": {"barrier for holes": {"bar": "missed, with an error in a change of 0.63 eV, where 0.5 was allowed and predicting no change gives 1.03", "least_change_taken_as_resolved": "0.65 eV"}}, "failed": {"barrier for electrons": "an error in a change of 1.63 eV, against a bar of 0.50 and 1.60 for predicting no change"}}, "known_limit": "Against 12 measured cases on GaN and SiC, ten of this method's conduction edges were within about 0.8 eV, as often high as low. MgO's was about 3 eV too low, and that of an oxide of Al and Ti 1.5 eV too high. So a change in the barrier for electrons between insulators was no better than predicting none.", "caveats": ["By our own rule, a cell is partly crystallised if its cations' strongest Bragg peak is over half a perfect crystal's. Glassy ones have 0.15 to 0.4 of it, and some lie between.", "The hybrid's gaps of these glasses can miss those of real films by about 2 eV either way. Silica's is 9.9 eV against a measured 8.9 (Afanas'ev and Stesmans, 2000), and MgO's barriers on GaN are 2.3 eV for holes and 0.1 for electrons, against a measured 1.2 and 2.8 (Supardan and colleagues, 2019)."], "against_photoemission": "This very pair wasn't compared. In the check's SiO₂ on 4H-SiC, the insulator's conduction edge over the channel's valence edge is 0.13 eV above one group's measured value, and the barrier for holes is 0.88 eV above one group's measured value. Nitrogen moves the valence edge, and this design may miss by another amount.", "quench_ps": 13.8, "partly_crystallised": false, "strongest_bragg_peak_of_the_cations": 0.238, "barriers_ev": {"electrons": 2.878, "holes": 1.489}, "r2scan_gap_at_one_k_point_ev": 0.193, "largest_force_left_ev_angstrom": 0.078, "structure_from_learned_potential": {"lattice_angstrom": [[9.228, 5.328, 0.0], [-9.228, 5.328, 0.0], [0.0, 0.0, 46.431]], "sites_fractional": [["Si", 0.0009, 0.5002, 0.5889], ["Si", 0.1637, 0.8322, 0.593], ["Si", 0.0001, 0.0004, 0.5881], ["Si", 0.1659, 0.3245, 0.5923], ["Si", 0.3293, 0.6645, 0.591], ["Si", 0.333, 0.1658, 0.588], ["Si", 0.5046, 0.5003, 0.5917], ["Si", 0.6706, 0.834, 0.5906], ["Si", 0.4931, 0.9944, 0.5915], ["Si", 0.6669, 0.3345, 0.5901], ["Si", 0.8346, 0.6662, 0.5886], ["Si", 0.8282, 0.1676, 0.5896], ["C", 0.1667, 0.6688, 0.5764], ["C", 0.3299, 0.996, 0.5771], ["C", 0.1666, 0.166, 0.5749], ["C", 0.3333, 0.4969, 0.5796], ["C", 0.4999, 0.8307, 0.5781], ["C", 0.5011, 0.3345, 0.5766], ["C", 0.6666, 0.6666, 0.5765], ["C", 0.8325, 0.0016, 0.5766], ["C", 0.6597, 0.1641, 0.5771], ["C", 0.8335, 0.4981, 0.5758], ["C", 0.0002, 0.8325, 0.5768], ["C", 0.0015, 0.3315, 0.5777], ["Si", 0.1669, 0.6679, 0.5361], ["Si", 0.3323, 0.9984, 0.5363], ["Si", 0.1665, 0.1671, 0.5352], ["Si", 0.3332, 0.499, 0.537], ["Si", 0.4998, 0.8328, 0.5366], ["Si", 0.5004, 0.334, 0.5359], ["Si", 0.6661, 0.6665, 0.5359], ["Si", 0.833, 0.0003, 0.5358], ["Si", 0.6647, 0.1661, 0.5361], ["Si", 0.8334, 0.4995, 0.5355], ["Si", 0.0008, 0.833, 0.536], ["Si", 0.0009, 0.3329, 0.5363], ["C", 0.1667, 0.5, 0.5225], ["C", 0.3333, 0.8333, 0.5225], ["C", 0.1667, 1.0, 0.5225], ["C", 0.3333, 0.3333, 0.5225], ["C", 0.5, 0.6667, 0.5225], ["C", 0.5, 0.1667, 0.5225], ["C", 0.6667, 0.5, 0.5225], ["C", 0.8333, 0.8333, 0.5225], ["C", 0.6667, 1.0, 0.5225], ["C", 0.8333, 0.3333, 0.5225], ["C", 0.0, 0.6667, 0.5225], ["C", 0.0, 0.1667, 0.5225], ["Si", 0.1667, 0.5, 0.4818], ["Si", 0.3333, 0.8333, 0.4818], ["Si", 0.1667, 1.0, 0.4818], ["Si", 0.3333, 0.3333, 0.4818], ["Si", 0.5, 0.6667, 0.4818], ["Si", 0.5, 0.1667, 0.4818], ["Si", 0.6667, 0.5, 0.4818], ["Si", 0.8333, 0.8333, 0.4818], ["Si", 0.6667, 1.0, 0.4818], ["Si", 0.8333, 0.3333, 0.4818], ["Si", 0.0, 0.6667, 0.4818], ["Si", 0.0, 0.1667, 0.4818], ["C", 0.1667, 0.6667, 0.4682], ["C", 0.3333, 0.0, 0.4682], ["C", 0.1667, 0.1667, 0.4682], ["C", 0.3333, 0.5, 0.4682], ["C", 0.5, 0.8333, 0.4682], ["C", 0.5, 0.3333, 0.4682], ["C", 0.6667, 0.6667, 0.4682], ["C", 0.8333, 0.0, 0.4682], ["C", 0.6667, 0.1667, 0.4682], ["C", 0.8333, 0.5, 0.4682], ["C", 0.0, 0.8333, 0.4682], ["C", 0.0, 0.3333, 0.4682], ["Si", 0.1667, 0.6667, 0.4275], ["Si", 0.3333, 0.0, 0.4275], ["Si", 0.1667, 0.1667, 0.4275], ["Si", 0.3333, 0.5, 0.4275], ["Si", 0.5, 0.8333, 0.4275], ["Si", 0.5, 0.3333, 0.4275], ["Si", 0.6667, 0.6667, 0.4275], ["Si", 0.8333, 0.0, 0.4275], ["Si", 0.6667, 0.1667, 0.4275], ["Si", 0.8333, 0.5, 0.4275], ["Si", 0.0, 0.8333, 0.4275], ["Si", 0.0, 0.3333, 0.4275], ["C", 1.0, 0.5, 0.4141], ["C", 0.1667, 0.8333, 0.4141], ["C", 0.0, 0.0, 0.4141], ["C", 0.1667, 0.3333, 0.4141], ["C", 0.3333, 0.6667, 0.4141], ["C", 0.3333, 0.1667, 0.4141], ["C", 0.5, 0.5, 0.4141], ["C", 0.6667, 0.8333, 0.4141], ["C", 0.5, 1.0, 0.4141], ["C", 0.6667, 0.3333, 0.4141], ["C", 0.8333, 0.6667, 0.4141], ["C", 0.8333, 0.1667, 0.4141], ["Si", 1.0, 0.5, 0.3733], ["Si", 0.1667, 0.8333, 0.3733], ["Si", 0.0, 0.0, 0.3733], ["Si", 0.1667, 0.3333, 0.3733], ["Si", 0.3333, 0.6667, 0.3733], ["Si", 0.3333, 0.1667, 0.3733], ["Si", 0.5, 0.5, 0.3733], ["Si", 0.6667, 0.8333, 0.3733], ["Si", 0.5, 1.0, 0.3733], ["Si", 0.6667, 0.3333, 0.3733], ["Si", 0.8333, 0.6667, 0.3733], ["Si", 0.8333, 0.1667, 0.3733], ["C", 0.1667, 0.6667, 0.3597], ["C", 0.3333, 0.0, 0.3597], ["C", 0.1667, 0.1667, 0.3597], ["C", 0.3333, 0.5, 0.3597], ["C", 0.5, 0.8333, 0.3597], ["C", 0.5, 0.3333, 0.3597], ["C", 0.6667, 0.6667, 0.3597], ["C", 0.8333, 0.0, 0.3597], ["C", 0.6667, 0.1667, 0.3597], ["C", 0.8333, 0.5, 0.3597], ["C", 0.0, 0.8333, 0.3597], ["C", 0.0, 0.3333, 0.3597], ["H", 0.1667, 0.6667, 0.3367], ["H", 0.3333, 0.0, 0.3367], ["H", 0.1667, 0.1667, 0.3367], ["H", 0.3333, 0.5, 0.3367], ["H", 0.5, 0.8333, 0.3367], ["H", 0.5, 0.3333, 0.3367], ["H", 0.6667, 0.6667, 0.3367], ["H", 0.8333, 0.0, 0.3367], ["H", 0.6667, 0.1667, 0.3367], ["H", 0.8333, 0.5, 0.3367], ["H", 0.0, 0.8333, 0.3367], ["H", 0.0, 0.3333, 0.3367], ["Si", 0.0021, 0.5065, 0.9989], ["Si", 0.168, 0.8405, 0.9991], ["Si", 0.0032, 0.0063, 0.0002], ["Si", 0.1679, 0.3381, 0.0013], ["Si", 0.3336, 0.6689, 0.0006], ["Si", 0.3355, 0.1723, 0.999], ["Si", 0.4945, 0.5013, 0.0001], ["Si", 0.6679, 0.8444, 0.9982], ["Si", 0.5029, 0.0075, 0.9995], ["Si", 0.6651, 0.3401, 1.0], ["Si", 0.8344, 0.6716, 0.0034], ["Si", 0.8344, 0.1733, 0.0003], ["C", 0.1685, 0.6737, 0.0128], ["C", 0.3356, 0.0043, 0.0131], ["C", 0.168, 0.1709, 0.014], ["C", 0.3331, 0.504, 0.0154], ["C", 0.501, 0.8387, 0.0129], ["C", 0.499, 0.3381, 0.0138], ["C", 0.6642, 0.6727, 0.0116], ["C", 0.8351, 0.0046, 0.0131], ["C", 0.6676, 0.1731, 0.0137], ["C", 0.8336, 0.5036, 0.014], ["C", 0.0019, 0.8389, 0.0141], ["C", 0.0002, 0.338, 0.0133], ["Si", 0.1671, 0.6682, 0.0538], ["Si", 0.3339, 0.0005, 0.0538], ["Si", 0.1671, 0.1674, 0.0542], ["Si", 0.3333, 0.5003, 0.0549], ["Si", 0.5002, 0.8343, 0.0539], ["Si", 0.4992, 0.3337, 0.0542], ["Si", 0.6663, 0.6679, 0.0539], ["Si", 0.8337, 0.0007, 0.054], ["Si", 0.6666, 0.1678, 0.0542], ["Si", 0.8335, 0.5005, 0.0545], ["Si", 0.0004, 0.8339, 0.0546], ["Si", 0.9998, 0.3341, 0.0541], ["C", 0.1667, 0.5, 0.0677], ["C", 0.3333, 0.8333, 0.0677], ["C", 0.1667, 1.0, 0.0677], ["C", 0.3333, 0.3333, 0.0677], ["C", 0.5, 0.6667, 0.0677], ["C", 0.5, 0.1667, 0.0677], ["C", 0.6667, 0.5, 0.0677], ["C", 0.8333, 0.8333, 0.0677], ["C", 0.6667, 1.0, 0.0677], ["C", 0.8333, 0.3333, 0.0677], ["C", 0.0, 0.6667, 0.0677], ["C", 0.0, 0.1667, 0.0677], ["Si", 0.1667, 0.5, 0.1085], ["Si", 0.3333, 0.8333, 0.1085], ["Si", 0.1667, 1.0, 0.1085], ["Si", 0.3333, 0.3333, 0.1085], ["Si", 0.5, 0.6667, 0.1085], ["Si", 0.5, 0.1667, 0.1085], ["Si", 0.6667, 0.5, 0.1085], ["Si", 0.8333, 0.8333, 0.1085], ["Si", 0.6667, 1.0, 0.1085], ["Si", 0.8333, 0.3333, 0.1085], ["Si", 0.0, 0.6667, 0.1085], ["Si", 0.0, 0.1667, 0.1085], ["C", 0.1667, 0.6667, 0.122], ["C", 0.3333, 0.0, 0.122], ["C", 0.1667, 0.1667, 0.122], ["C", 0.3333, 0.5, 0.122], ["C", 0.5, 0.8333, 0.122], ["C", 0.5, 0.3333, 0.122], ["C", 0.6667, 0.6667, 0.122], ["C", 0.8333, 0.0, 0.122], ["C", 0.6667, 0.1667, 0.122], ["C", 0.8333, 0.5, 0.122], ["C", 0.0, 0.8333, 0.122], ["C", 0.0, 0.3333, 0.122], ["Si", 0.1667, 0.6667, 0.1627], ["Si", 0.3333, 0.0, 0.1627], ["Si", 0.1667, 0.1667, 0.1627], ["Si", 0.3333, 0.5, 0.1627], ["Si", 0.5, 0.8333, 0.1627], ["Si", 0.5, 0.3333, 0.1627], ["Si", 0.6667, 0.6667, 0.1627], ["Si", 0.8333, 0.0, 0.1627], ["Si", 0.6667, 0.1667, 0.1627], ["Si", 0.8333, 0.5, 0.1627], ["Si", 0.0, 0.8333, 0.1627], ["Si", 0.0, 0.3333, 0.1627], ["C", 1.0, 0.5, 0.1761], ["C", 0.1667, 0.8333, 0.1761], ["C", 0.0, 0.0, 0.1761], ["C", 0.1667, 0.3333, 0.1761], ["C", 0.3333, 0.6667, 0.1761], ["C", 0.3333, 0.1667, 0.1761], ["C", 0.5, 0.5, 0.1761], ["C", 0.6667, 0.8333, 0.1761], ["C", 0.5, 1.0, 0.1761], ["C", 0.6667, 0.3333, 0.1761], ["C", 0.8333, 0.6667, 0.1761], ["C", 0.8333, 0.1667, 0.1761], ["Si", 1.0, 0.5, 0.2169], ["Si", 0.1667, 0.8333, 0.2169], ["Si", 0.0, 0.0, 0.2169], ["Si", 0.1667, 0.3333, 0.2169], ["Si", 0.3333, 0.6667, 0.2169], ["Si", 0.3333, 0.1667, 0.2169], ["Si", 0.5, 0.5, 0.2169], ["Si", 0.6667, 0.8333, 0.2169], ["Si", 0.5, 1.0, 0.2169], ["Si", 0.6667, 0.3333, 0.2169], ["Si", 0.8333, 0.6667, 0.2169], ["Si", 0.8333, 0.1667, 0.2169], ["C", 0.1667, 0.6667, 0.2305], ["C", 0.3333, 0.0, 0.2305], ["C", 0.1667, 0.1667, 0.2305], ["C", 0.3333, 0.5, 0.2305], ["C", 0.5, 0.8333, 0.2305], ["C", 0.5, 0.3333, 0.2305], ["C", 0.6667, 0.6667, 0.2305], ["C", 0.8333, 0.0, 0.2305], ["C", 0.6667, 0.1667, 0.2305], ["C", 0.8333, 0.5, 0.2305], ["C", 0.0, 0.8333, 0.2305], ["C", 0.0, 0.3333, 0.2305], ["H", 0.1667, 0.6667, 0.2535], ["H", 0.3333, 0.0, 0.2535], ["H", 0.1667, 0.1667, 0.2535], ["H", 0.3333, 0.5, 0.2535], ["H", 0.5, 0.8333, 0.2535], ["H", 0.5, 0.3333, 0.2535], ["H", 0.6667, 0.6667, 0.2535], ["H", 0.8333, 0.0, 0.2535], ["H", 0.6667, 0.1667, 0.2535], ["H", 0.8333, 0.5, 0.2535], ["H", 0.0, 0.8333, 0.2535], ["H", 0.0, 0.3333, 0.2535], ["N", 0.157, 0.8111, 0.6309], ["Si", 0.47, 0.7084, 0.7381], ["O", 0.5021, 0.1872, 0.822], ["O", 0.4739, 0.9932, 0.8826], ["O", 0.9818, 0.3962, 0.8283], ["O", 0.2317, 0.3857, 0.7986], ["O", 0.0681, 0.2131, 0.8392], ["O", 0.7274, 0.5423, 0.6726], ["N", 0.315, 0.887, 0.68], ["O", 0.9028, 0.5103, 0.8691], ["O", 0.8783, 0.3334, 0.6697], ["O", 0.4851, 0.5959, 0.8769], ["O", 0.7754, 0.0472, 0.724], ["Si", 0.324, 0.4995, 0.9522], ["O", 0.2447, 0.1512, 0.8134], ["Si", 0.6481, 0.0503, 0.8806], ["O", 0.0133, 0.1226, 0.7848], ["O", 0.8412, 0.6926, 0.7222], ["Si", 0.7772, 0.4976, 0.7819], ["O", 0.0996, 0.3333, 0.6959], ["O", 0.1845, 0.358, 0.9664], ["Si", 0.841, 0.3503, 0.8851], ["O", 0.9634, 0.7758, 0.9125], ["O", 0.6749, 0.3613, 0.6256], ["Si", 0.1651, 0.9028, 0.6642], ["Si", 0.2412, 0.5168, 0.7803], ["Si", 0.6878, 0.5102, 0.6385], ["O", 0.0627, 0.6836, 0.8249], ["O", 0.8231, 0.6519, 0.6237], ["O", 0.4705, 0.4991, 0.965], ["O", 0.7167, 0.6054, 0.7748], ["Si", 0.0701, 0.9066, 0.8926], ["Si", 0.6235, 0.3062, 0.8423], ["O", 0.5492, 0.8537, 0.6682], ["La", 0.9949, 0.0811, 0.7133], ["O", 0.1009, 0.4629, 0.7601], ["O", 0.3786, 0.5683, 0.7587], ["Si", 0.7518, 0.717, 0.748], ["O", 0.2801, 0.9267, 0.8028], ["Si", 0.1534, 0.6469, 0.64], ["N", 0.3278, 0.1604, 0.9628], ["Si", 0.1376, 0.2156, 0.8082], ["O", 0.8182, 0.1584, 0.9652], ["Si", 0.325, 0.841, 0.8764], ["O", 0.2076, 0.2135, 0.7327], ["O", 0.8236, 0.0544, 0.6666], ["Si", 0.8483, 0.9817, 0.7897], ["Si", 0.329, 0.5711, 0.8874], ["O", 0.1629, 0.7069, 0.73], ["Si", 0.0191, 0.4229, 0.6893], ["O", 0.3377, 0.8022, 0.8436], ["Si", 0.0642, 0.3488, 0.8538], ["O", 0.3357, 0.6478, 0.9657], ["O", 0.631, 0.5035, 0.9091], ["Si", 0.6643, 0.0257, 0.7487], ["O", 0.6051, 0.6841, 0.7306], ["O", 0.6132, 0.1202, 0.6689], ["O", 0.3361, 0.7252, 0.8972], ["O", 0.6736, 0.34, 0.7707], ["La", 0.8605, 0.5826, 0.9382], ["O", 0.0007, 0.5179, 0.965], ["O", 0.72, 0.9605, 0.8681], ["O", 0.0173, 0.0103, 0.623], ["Si", 0.8409, 0.7004, 0.6871], ["Si", 0.7093, 0.884, 0.6591], ["N", 0.2098, 0.4933, 0.8626], ["Si", 0.7775, 0.176, 0.6576], ["O", 0.19, 0.8702, 0.8783], ["O", 0.6705, 0.8759, 0.9629], ["O", 0.8064, 0.1773, 0.6236], ["O", 0.3109, 0.488, 0.9186], ["O", 0.5894, 0.1194, 0.7402], ["Si", 0.0364, 0.5534, 0.7442], ["O", 0.9808, 0.9546, 0.8715], ["O", 0.7885, 0.3595, 0.9165], ["Si", 0.5423, 0.2354, 0.7486], ["O", 0.8422, 0.8799, 0.7604], ["Si", 0.2506, 0.7242, 0.6993], ["O", 0.3183, 0.1625, 0.6229], ["O", 0.9452, 0.4539, 0.7177], ["O", 0.5836, 0.4188, 0.8569], ["O", 0.0118, 0.7793, 0.6798], ["Si", 0.1676, 0.1377, 0.6383], ["La", 0.5193, 0.2596, 0.9254], ["O", 0.6569, 0.3535, 0.9656], ["O", 0.1592, 0.8635, 0.9641], ["O", 0.1663, 0.289, 0.6279], ["Si", 0.3545, 0.1021, 0.8015], ["O", 0.3998, 0.1532, 0.7691], ["Si", 0.4802, 0.958, 0.6612], ["O", 0.6926, 0.8406, 0.6255], ["Si", 0.616, 0.5636, 0.8777], ["O", 0.52, 0.8616, 0.7517], ["O", 0.0229, 0.0072, 0.9652], ["O", 0.7403, 0.0452, 0.7802], ["Si", 0.1713, 0.0181, 0.9508], ["O", 0.7494, 0.7135, 0.866], ["O", 0.9486, 0.2862, 0.8814], ["O", 0.014, 0.5132, 0.624], ["Si", 0.8191, 0.8843, 0.8547], ["O", 0.3724, 0.6797, 0.7092], ["N", 0.1373, 0.5947, 0.6753], ["Si", 0.9481, 0.5233, 0.8353], ["O", 0.6816, 0.0584, 0.916], ["O", 0.2643, 0.6628, 0.7959], ["La", 0.3542, 0.3752, 0.7077], ["O", 0.94, 0.5743, 0.7691], ["O", 0.7762, 0.8051, 0.6782], ["Si", 0.6767, 0.0242, 0.9498], ["O", 0.3024, 0.6583, 0.6261], ["O", 0.4716, 0.9752, 0.6263], ["O", 0.177, 0.0368, 0.916], ["N", 0.6897, 0.2271, 0.8657], ["N", 0.1722, 0.0666, 0.6703], ["O", 0.7817, 0.4607, 0.8184], ["N", 0.8233, 0.897, 0.8198], ["Si", 0.2363, 0.7694, 0.8161], ["O", 0.537, 0.5046, 0.6274], ["O", 0.5216, 0.324, 0.7237], ["O", 0.5298, 0.0187, 0.9639]]}, "structure_after_r2scan": {"lattice_angstrom": [[9.228, 5.328, 0.0], [-9.228, 5.328, 0.0], [0.0, 0.0, 46.431]], "sites_fractional": [["Si", 0.0004, 0.4978, 0.5889], ["Si", 0.1633, 0.8291, 0.593], ["Si", 0.9999, 0.998, 0.5881], ["Si", 0.1652, 0.322, 0.5923], ["Si", 0.3291, 0.6621, 0.5909], ["Si", 0.3328, 0.1638, 0.5881], ["Si", 0.5045, 0.4979, 0.5915], ["Si", 0.6705, 0.8317, 0.5906], ["Si", 0.4934, 0.9927, 0.5917], ["Si", 0.6668, 0.3321, 0.5896], ["Si", 0.8339, 0.664, 0.5885], ["Si", 0.8275, 0.1644, 0.5895], ["C", 0.1665, 0.6663, 0.5762], ["C", 0.3302, 0.9945, 0.5773], ["C", 0.1663, 0.1639, 0.5748], ["C", 0.3331, 0.4949, 0.5795], ["C", 0.4999, 0.829, 0.5783], ["C", 0.5004, 0.3319, 0.5764], ["C", 0.6664, 0.6648, 0.5764], ["C", 0.8325, 0.9995, 0.5766], ["C", 0.6599, 0.1621, 0.577], ["C", 0.8338, 0.4966, 0.5756], ["C", 0.9998, 0.8304, 0.5768], ["C", 0.0005, 0.3291, 0.5778], ["Si", 0.1668, 0.6676, 0.5361], ["Si", 0.3323, 0.9981, 0.5364], ["Si", 0.1665, 0.1667, 0.5353], ["Si", 0.3332, 0.4986, 0.5371], ["Si", 0.4999, 0.8325, 0.5368], ["Si", 0.5002, 0.3334, 0.536], ["Si", 0.6661, 0.6663, 0.536], ["Si", 0.833, 0.9999, 0.536], ["Si", 0.6645, 0.1657, 0.5362], ["Si", 0.8334, 0.4993, 0.5356], ["Si", 0.0006, 0.8326, 0.5361], ["Si", 0.0007, 0.3324, 0.5365], ["C", 0.1667, 0.5, 0.5225], ["C", 0.3333, 0.8333, 0.5225], ["C", 0.1667, 1.0, 0.5225], ["C", 0.3333, 0.3333, 0.5225], ["C", 0.5, 0.6667, 0.5225], ["C", 0.5, 0.1667, 0.5225], ["C", 0.6667, 0.5, 0.5225], ["C", 0.8333, 0.8333, 0.5225], ["C", 0.6667, 1.0, 0.5225], ["C", 0.8333, 0.3333, 0.5225], ["C", 0.0, 0.6667, 0.5225], ["C", 0.0, 0.1667, 0.5225], ["Si", 0.1667, 0.5, 0.4818], ["Si", 0.3333, 0.8333, 0.4818], ["Si", 0.1667, 1.0, 0.4818], ["Si", 0.3333, 0.3333, 0.4818], ["Si", 0.5, 0.6667, 0.4818], ["Si", 0.5, 0.1667, 0.4818], ["Si", 0.6667, 0.5, 0.4818], ["Si", 0.8333, 0.8333, 0.4818], ["Si", 0.6667, 1.0, 0.4818], ["Si", 0.8333, 0.3333, 0.4818], ["Si", 0.0, 0.6667, 0.4818], ["Si", 0.0, 0.1667, 0.4818], ["C", 0.1667, 0.6667, 0.4682], ["C", 0.3333, 0.0, 0.4682], ["C", 0.1667, 0.1667, 0.4682], ["C", 0.3333, 0.5, 0.4682], ["C", 0.5, 0.8333, 0.4682], ["C", 0.5, 0.3333, 0.4682], ["C", 0.6667, 0.6667, 0.4682], ["C", 0.8333, 0.0, 0.4682], ["C", 0.6667, 0.1667, 0.4682], ["C", 0.8333, 0.5, 0.4682], ["C", 0.0, 0.8333, 0.4682], ["C", 0.0, 0.3333, 0.4682], ["Si", 0.1667, 0.6667, 0.4275], ["Si", 0.3333, 0.0, 0.4275], ["Si", 0.1667, 0.1667, 0.4275], ["Si", 0.3333, 0.5, 0.4275], ["Si", 0.5, 0.8333, 0.4275], ["Si", 0.5, 0.3333, 0.4275], ["Si", 0.6667, 0.6667, 0.4275], ["Si", 0.8333, 0.0, 0.4275], ["Si", 0.6667, 0.1667, 0.4275], ["Si", 0.8333, 0.5, 0.4275], ["Si", 0.0, 0.8333, 0.4275], ["Si", 0.0, 0.3333, 0.4275], ["C", 1.0, 0.5, 0.4141], ["C", 0.1667, 0.8333, 0.4141], ["C", 0.0, 0.0, 0.4141], ["C", 0.1667, 0.3333, 0.4141], ["C", 0.3333, 0.6667, 0.4141], ["C", 0.3333, 0.1667, 0.4141], ["C", 0.5, 0.5, 0.4141], ["C", 0.6667, 0.8333, 0.4141], ["C", 0.5, 1.0, 0.4141], ["C", 0.6667, 0.3333, 0.4141], ["C", 0.8333, 0.6667, 0.4141], ["C", 0.8333, 0.1667, 0.4141], ["Si", 1.0, 0.5, 0.3733], ["Si", 0.1667, 0.8333, 0.3733], ["Si", 0.0, 0.0, 0.3733], ["Si", 0.1667, 0.3333, 0.3733], ["Si", 0.3333, 0.6667, 0.3733], ["Si", 0.3333, 0.1667, 0.3733], ["Si", 0.5, 0.5, 0.3733], ["Si", 0.6667, 0.8333, 0.3733], ["Si", 0.5, 1.0, 0.3733], ["Si", 0.6667, 0.3333, 0.3733], ["Si", 0.8333, 0.6667, 0.3733], ["Si", 0.8333, 0.1667, 0.3733], ["C", 0.1667, 0.6667, 0.3597], ["C", 0.3333, 0.0, 0.3597], ["C", 0.1667, 0.1667, 0.3597], ["C", 0.3333, 0.5, 0.3597], ["C", 0.5, 0.8333, 0.3597], ["C", 0.5, 0.3333, 0.3597], ["C", 0.6667, 0.6667, 0.3597], ["C", 0.8333, 0.0, 0.3597], ["C", 0.6667, 0.1667, 0.3597], ["C", 0.8333, 0.5, 0.3597], ["C", 0.0, 0.8333, 0.3597], ["C", 0.0, 0.3333, 0.3597], ["H", 0.1667, 0.6667, 0.3367], ["H", 0.3333, 0.0, 0.3367], ["H", 0.1667, 0.1667, 0.3367], ["H", 0.3333, 0.5, 0.3367], ["H", 0.5, 0.8333, 0.3367], ["H", 0.5, 0.3333, 0.3367], ["H", 0.6667, 0.6667, 0.3367], ["H", 0.8333, 0.0, 0.3367], ["H", 0.6667, 0.1667, 0.3367], ["H", 0.8333, 0.5, 0.3367], ["H", 0.0, 0.8333, 0.3367], ["H", 0.0, 0.3333, 0.3367], ["Si", 0.003, 0.5046, 0.9987], ["Si", 0.1699, 0.8377, 0.9991], ["Si", 0.0033, 0.0058, 0.9999], ["Si", 0.1676, 0.3358, 0.0012], ["Si", 0.3335, 0.6658, 1.0], ["Si", 0.3349, 0.1692, 0.9986], ["Si", 0.4938, 0.4979, 0.9999], ["Si", 0.6681, 0.8417, 0.9985], ["Si", 0.5033, 0.0048, 0.9994], ["Si", 0.6639, 0.337, 0.9991], ["Si", 0.8348, 0.6696, 0.0077], ["Si", 0.8338, 0.1703, 0.9998], ["C", 0.169, 0.6711, 0.0127], ["C", 0.3362, 0.0023, 0.0131], ["C", 0.1681, 0.1691, 0.0139], ["C", 0.3336, 0.5022, 0.0153], ["C", 0.5005, 0.8356, 0.0127], ["C", 0.4992, 0.3358, 0.0134], ["C", 0.6654, 0.6701, 0.0112], ["C", 0.8354, 0.0027, 0.0131], ["C", 0.6678, 0.1716, 0.0133], ["C", 0.8333, 0.5015, 0.0137], ["C", 0.002, 0.8369, 0.0137], ["C", 0.9996, 0.3357, 0.013], ["Si", 0.1678, 0.6677, 0.0536], ["Si", 0.3345, 0.0002, 0.0537], ["Si", 0.1671, 0.1674, 0.0541], ["Si", 0.3329, 0.4997, 0.0547], ["Si", 0.4998, 0.8341, 0.0537], ["Si", 0.4986, 0.3326, 0.0538], ["Si", 0.6655, 0.6672, 0.0545], ["Si", 0.8339, 0.0009, 0.0539], ["Si", 0.6663, 0.1675, 0.0538], ["Si", 0.8333, 0.4994, 0.0548], ["Si", 0.0012, 0.8343, 0.055], ["Si", 0.9998, 0.3335, 0.0538], ["C", 0.1667, 0.5, 0.0677], ["C", 0.3333, 0.8333, 0.0677], ["C", 0.1667, 1.0, 0.0677], ["C", 0.3333, 0.3333, 0.0677], ["C", 0.5, 0.6667, 0.0677], ["C", 0.5, 0.1667, 0.0677], ["C", 0.6667, 0.5, 0.0677], ["C", 0.8333, 0.8333, 0.0677], ["C", 0.6667, 1.0, 0.0677], ["C", 0.8333, 0.3333, 0.0677], ["C", 0.0, 0.6667, 0.0677], ["C", 0.0, 0.1667, 0.0677], ["Si", 0.1667, 0.5, 0.1085], ["Si", 0.3333, 0.8333, 0.1085], ["Si", 0.1667, 1.0, 0.1085], ["Si", 0.3333, 0.3333, 0.1085], ["Si", 0.5, 0.6667, 0.1085], ["Si", 0.5, 0.1667, 0.1085], ["Si", 0.6667, 0.5, 0.1085], ["Si", 0.8333, 0.8333, 0.1085], ["Si", 0.6667, 1.0, 0.1085], ["Si", 0.8333, 0.3333, 0.1085], ["Si", 0.0, 0.6667, 0.1085], ["Si", 0.0, 0.1667, 0.1085], ["C", 0.1667, 0.6667, 0.122], ["C", 0.3333, 0.0, 0.122], ["C", 0.1667, 0.1667, 0.122], ["C", 0.3333, 0.5, 0.122], ["C", 0.5, 0.8333, 0.122], ["C", 0.5, 0.3333, 0.122], ["C", 0.6667, 0.6667, 0.122], ["C", 0.8333, 0.0, 0.122], ["C", 0.6667, 0.1667, 0.122], ["C", 0.8333, 0.5, 0.122], ["C", 0.0, 0.8333, 0.122], ["C", 0.0, 0.3333, 0.122], ["Si", 0.1667, 0.6667, 0.1627], ["Si", 0.3333, 0.0, 0.1627], ["Si", 0.1667, 0.1667, 0.1627], ["Si", 0.3333, 0.5, 0.1627], ["Si", 0.5, 0.8333, 0.1627], ["Si", 0.5, 0.3333, 0.1627], ["Si", 0.6667, 0.6667, 0.1627], ["Si", 0.8333, 0.0, 0.1627], ["Si", 0.6667, 0.1667, 0.1627], ["Si", 0.8333, 0.5, 0.1627], ["Si", 0.0, 0.8333, 0.1627], ["Si", 0.0, 0.3333, 0.1627], ["C", 1.0, 0.5, 0.1761], ["C", 0.1667, 0.8333, 0.1761], ["C", 0.0, 0.0, 0.1761], ["C", 0.1667, 0.3333, 0.1761], ["C", 0.3333, 0.6667, 0.1761], ["C", 0.3333, 0.1667, 0.1761], ["C", 0.5, 0.5, 0.1761], ["C", 0.6667, 0.8333, 0.1761], ["C", 0.5, 1.0, 0.1761], ["C", 0.6667, 0.3333, 0.1761], ["C", 0.8333, 0.6667, 0.1761], ["C", 0.8333, 0.1667, 0.1761], ["Si", 1.0, 0.5, 0.2169], ["Si", 0.1667, 0.8333, 0.2169], ["Si", 0.0, 0.0, 0.2169], ["Si", 0.1667, 0.3333, 0.2169], ["Si", 0.3333, 0.6667, 0.2169], ["Si", 0.3333, 0.1667, 0.2169], ["Si", 0.5, 0.5, 0.2169], ["Si", 0.6667, 0.8333, 0.2169], ["Si", 0.5, 1.0, 0.2169], ["Si", 0.6667, 0.3333, 0.2169], ["Si", 0.8333, 0.6667, 0.2169], ["Si", 0.8333, 0.1667, 0.2169], ["C", 0.1667, 0.6667, 0.2305], ["C", 0.3333, 0.0, 0.2305], ["C", 0.1667, 0.1667, 0.2305], ["C", 0.3333, 0.5, 0.2305], ["C", 0.5, 0.8333, 0.2305], ["C", 0.5, 0.3333, 0.2305], ["C", 0.6667, 0.6667, 0.2305], ["C", 0.8333, 0.0, 0.2305], ["C", 0.6667, 0.1667, 0.2305], ["C", 0.8333, 0.5, 0.2305], ["C", 0.0, 0.8333, 0.2305], ["C", 0.0, 0.3333, 0.2305], ["H", 0.1667, 0.6667, 0.2535], ["H", 0.3333, 0.0, 0.2535], ["H", 0.1667, 0.1667, 0.2535], ["H", 0.3333, 0.5, 0.2535], ["H", 0.5, 0.8333, 0.2535], ["H", 0.5, 0.3333, 0.2535], ["H", 0.6667, 0.6667, 0.2535], ["H", 0.8333, 0.0, 0.2535], ["H", 0.6667, 0.1667, 0.2535], ["H", 0.8333, 0.5, 0.2535], ["H", 0.0, 0.8333, 0.2535], ["H", 0.0, 0.3333, 0.2535], ["N", 0.1562, 0.8056, 0.6309], ["Si", 0.4665, 0.6865, 0.7382], ["O", 0.5005, 0.1534, 0.8204], ["O", 0.4618, 0.9724, 0.8846], ["O", 0.9757, 0.359, 0.8277], ["O", 0.2325, 0.3567, 0.7971], ["O", 0.0858, 0.194, 0.8401], ["O", 0.7277, 0.5325, 0.6722], ["N", 0.3141, 0.8778, 0.68], ["O", 0.8967, 0.4745, 0.8687], ["O", 0.8862, 0.3251, 0.6687], ["O", 0.4687, 0.5525, 0.8743], ["O", 0.7648, 0.9999, 0.7241], ["Si", 0.3239, 0.4937, 0.9519], ["O", 0.2455, 0.12, 0.8117], ["Si", 0.6343, 0.0177, 0.8805], ["O", 0.0104, 0.0935, 0.7861], ["O", 0.8386, 0.6764, 0.7221], ["Si", 0.7738, 0.4696, 0.7813], ["O", 0.1037, 0.3196, 0.6956], ["O", 0.1842, 0.3538, 0.9664], ["Si", 0.8354, 0.3115, 0.8836], ["O", 0.9538, 0.7717, 0.9181], ["O", 0.6749, 0.3568, 0.6251], ["Si", 0.1648, 0.8967, 0.6642], ["Si", 0.2392, 0.4903, 0.7803], ["Si", 0.6875, 0.5049, 0.6382], ["O", 0.0608, 0.6492, 0.8243], ["O", 0.8225, 0.6472, 0.6235], ["O", 0.4717, 0.4982, 0.9649], ["O", 0.7056, 0.5712, 0.774], ["Si", 0.0602, 0.8845, 0.895], ["Si", 0.6205, 0.2737, 0.8407], ["O", 0.5479, 0.8457, 0.6677], ["La", 0.9938, 0.0615, 0.7134], ["O", 0.0961, 0.4445, 0.7614], ["O", 0.3685, 0.5397, 0.7567], ["Si", 0.7458, 0.6911, 0.7485], ["O", 0.2764, 0.8927, 0.8009], ["Si", 0.1537, 0.6415, 0.6402], ["N", 0.3269, 0.1543, 0.9623], ["Si", 0.1413, 0.1884, 0.8079], ["O", 0.8158, 0.15, 0.9647], ["Si", 0.3152, 0.8163, 0.878], ["O", 0.202, 0.1893, 0.7345], ["O", 0.824, 0.0449, 0.6667], ["Si", 0.8449, 0.9549, 0.7909], ["Si", 0.3231, 0.5473, 0.8867], ["O", 0.1628, 0.6905, 0.7304], ["Si", 0.0256, 0.4118, 0.689], ["O", 0.3319, 0.7871, 0.8448], ["Si", 0.0643, 0.3214, 0.8536], ["O", 0.3327, 0.6418, 0.965], ["O", 0.617, 0.4633, 0.9073], ["Si", 0.6625, 0.9947, 0.7494], ["O", 0.5997, 0.6588, 0.7308], ["O", 0.6158, 0.1136, 0.6692], ["O", 0.341, 0.705, 0.8972], ["O", 0.6758, 0.3112, 0.7699], ["La", 0.8571, 0.5479, 0.9322], ["O", 0.997, 0.5152, 0.965], ["O", 0.6998, 0.9202, 0.8691], ["O", 0.0187, 0.0069, 0.623], ["Si", 0.8392, 0.6897, 0.6872], ["Si", 0.708, 0.8749, 0.6593], ["N", 0.194, 0.4775, 0.8634], ["Si", 0.7791, 0.1673, 0.6576], ["O", 0.1714, 0.8307, 0.8821], ["O", 0.6692, 0.8666, 0.9632], ["O", 0.8019, 0.1662, 0.6235], ["O", 0.3093, 0.4709, 0.9185], ["O", 0.5939, 0.0915, 0.739], ["Si", 0.0365, 0.5363, 0.7443], ["O", 0.9692, 0.9243, 0.8726], ["O", 0.7811, 0.3198, 0.9151], ["Si", 0.5453, 0.2061, 0.7477], ["O", 0.8361, 0.8499, 0.7623], ["Si", 0.2524, 0.7151, 0.6996], ["O", 0.318, 0.161, 0.6229], ["O", 0.9486, 0.4369, 0.7175], ["O", 0.5783, 0.3864, 0.8546], ["O", 0.0106, 0.7734, 0.6799], ["Si", 0.1674, 0.1345, 0.6385], ["La", 0.5111, 0.2244, 0.9252], ["O", 0.6604, 0.3522, 0.9646], ["O", 0.1625, 0.8605, 0.9642], ["O", 0.1643, 0.2849, 0.6277], ["Si", 0.3535, 0.0685, 0.7998], ["O", 0.4011, 0.1205, 0.7676], ["Si", 0.4806, 0.9522, 0.6614], ["O", 0.6938, 0.8352, 0.6254], ["Si", 0.6034, 0.526, 0.876], ["O", 0.5172, 0.8335, 0.7547], ["O", 0.0238, 0.0043, 0.965], ["O", 0.743, 0.0242, 0.7806], ["Si", 0.1697, 0.0109, 0.9507], ["O", 0.7396, 0.68, 0.8668], ["O", 0.9444, 0.2494, 0.8804], ["O", 0.0139, 0.5102, 0.6239], ["Si", 0.8068, 0.8519, 0.8557], ["O", 0.3771, 0.6744, 0.709], ["N", 0.1397, 0.5858, 0.6753], ["Si", 0.9462, 0.4892, 0.8348], ["O", 0.6751, 0.0324, 0.9157], ["O", 0.2727, 0.6347, 0.798], ["La", 0.355, 0.3517, 0.71], ["O", 0.9361, 0.5556, 0.7684], ["O", 0.7722, 0.7923, 0.678], ["Si", 0.6756, 0.013, 0.9497], ["O", 0.3019, 0.6539, 0.6259], ["O", 0.4713, 0.973, 0.6266], ["O", 0.1775, 0.0239, 0.9157], ["N", 0.6846, 0.192, 0.8641], ["N", 0.1723, 0.0605, 0.6702], ["O", 0.7805, 0.4296, 0.8177], ["N", 0.8146, 0.87, 0.8211], ["Si", 0.2353, 0.7403, 0.8163], ["O", 0.5379, 0.5009, 0.627], ["O", 0.524, 0.2953, 0.7229], ["O", 0.5302, 0.0138, 0.9635]]}, "definitions": "The barrier for holes is the channel's valence edge less the insulator's, and that for electrons is the insulator's conduction edge less the channel's. By our own rule, the glass's valence edge passes over one filled level for every 20 anions, which in oxides usually puts it 0.2 to 0.7 eV under the highest, and with nitrogen can put it further. Its conduction edge passes over up to as many empty levels that are spread over fewer than ten atoms.", "run_times": ["r²SCAN and HSE06 on the channel's crystal (8 atoms): 8 s on 16 vCPUs (Intel Xeon).", "melt, quench and vibrations of the glass with PET-MAD, 6 runs (114 atoms): 1,972 to 2,677 s each on 4 vCPUs (AMD EPYC).", "r²SCAN relaxation of the glass in the DFT code, 6 runs (114 atoms): 191 to 504 s each on 16 vCPUs (Intel Xeon).", "levels of the glass in the DFT code, once with HSE06 and twice with dielectric-dependent PBE0, 6 runs (114 atoms): 348 to 663 s each on 16 vCPUs (Intel Xeon).", "melt and quench of the insulator on the channel with PET-MAD, 10 runs (288 atoms): 1,220 to 2,070 s each on 16 vCPUs (AMD EPYC).", "r²SCAN relaxation of the stack in the DFT code, 10 runs (384 atoms): 210 to 698 s each on 16 vCPUs (Intel Xeon)."]}